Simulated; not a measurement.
{"formula": "NpTaO6", "space_group": "C2/m", "property": "band gap", "method": {"name": "HSE06, without phonons or spin–orbit coupling, but for the values that name the coupling", "program": "dft", "known_error": "In our three tests on gaps that end in an empty f level, HSE06 without spin–orbit coupling lay 0 to 1.1 eV above the measured optical gap."}, "notes": ["HSE06's band edges were sought on its k-mesh, at points where the ground state's bands lie at or near their edges, and where its own levels pointed to a narrower gap. So a place that symmetry doesn't fix is usually taken from those bands, and is only rough.", "The change that spin–orbit coupling makes to the gap is from HSE06 made self-consistent with it.", "Coordinates of k are in the reciprocal axes of the conventional cell."], "values": {"band_gap_eV": 2.51, "gap_type": "indirect", "valence_top_at": "near k = (0.25, 0, 0.15)", "conduction_bottom_at": "zone-boundary point k = (1, 0, −0.5)", "least_direct_gap_eV": 2.67, "least_direct_gap_at": "near k = (0.25, 0, 0.15)", "band_gap_with_spin_orbit_eV": 2.21, "least_direct_gap_with_spin_orbit_eV": 2.38}, "structure": {"cell": {"a": 9.51, "b": 5.616, "c": 5.493, "beta": 125.21}, "sites": [["Np", "2a", 0, 0, 0], ["Ta", "2d", 0, 0.5, 0.5], ["O", "4i", 0.252, 0, 0.1748], ["O", "8j", 0.0389, 0.252, 0.2912]], "relaxed_in": "r²SCAN", "starting_structure": "a calculated one from the Alexandria database"}, "ground_state": {"method": "r²SCAN", "program": "dft", "energy_above_hull_meV_per_atom": 128, "band_gap_eV": 1.13, "band_gap_with_spin_orbit_eV": 0.92, "magnetic_order": "none"}, "run_times": {"this_property": ["HSE06 single point with band energies, 2 runs (8 atoms): 25 s (3×3×3 k-mesh, bands at 3 k-points) and 87 s (5×5×5 k-mesh, bands at 9 k-points) on 16 vCPUs (Intel Xeon).", "HSE06+SOC single point with band energies (8 atoms, 3×3×3 k-mesh, bands at 3 k-points): 1.9 min on 16 vCPUs (Intel Xeon).", "Together these used 61 vCPU-minutes."]}}